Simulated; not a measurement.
{"fragment": "CCO", "formula": "C2O", "covered_by": "CO*, 4 in the cell, or 3.9 a nm²", "face": "Ir(111)", "about": "Part of a network of reactions for the thermal atomic layer deposition of Ir on itself. The slab was cut from the crystal at rev-vdW-DF2's lattice (a = 3.859 Å), and is 11.1 Å thick, with its lowest 67% of atoms held. In rev-vdW-DF2's tests of this slab with Cl, CO and an adatom, a finer k-mesh than the energies' moved an energy of adsorption by up to 0.02 eV (1.0%), a wider cell (where the site was the same) by 0.05 eV (2.3%), and more held layers by 0.06 eV (2.9%), where the percentages are of those energies' mean size.", "method": "Plane-wave PAW DFT in our DFT code. rev-vdW-DF2 made the structures and vibrations, from starts that learned potentials proposed, and r²SCAN+rVV10, optB88-vdW and RPBE are single points on those structures. optB88-vdW is close kin to rev-vdW-DF2, so their agreement shows little. RPBE has no dispersion, so it binds large fragments too weakly, to the slab and to each other. A star marks what is adsorbed. Energies are electronic, with no zero-point energy unless they say so. PET-MAD ran with D3 dispersion. The slab is Ir96, with its lowest 64 atoms held, in a cell of 1.03 nm² by 27.5 Å, with a dipole correction. Its k-mesh is 2×2 shifted for structures and 3×3 shifted for energies, which are extrapolated from a Gaussian smearing of 0.2 eV. Each energy had a search for lower electronic states. rev-vdW-DF2's also tested for a magnet, and the other methods have spin only where it found one. In a bond or a structure the slab's atoms are marked (s) and the layer's (l), and z is from the slab's highest atom under the layer alone. Atoms count as bonded within 1.22 times the sum of their covalent radii plus 0.1 Å, and hollows of different stacking aren't told apart. Wavenumbers are with the slab held still, so by the reduced mass the stretch of a bond to one of its atoms is too low, by up to about half where that atom is much the lighter. The layer is held still too, so the stretch of a heavy atom's bond to one of its light atoms can be several times too low. The layer's copies are spectators, and whatever the equation names is added to them. Every structure has that same count, which stay whole on the slab but are arranged anew, and its energy is taken against the layer alone, as its own search arranged it, which needn't be the lowest way. What is added can squeeze the spectators into the rest of a small cell, which can cost more than on a wide face at this coverage. Only a metal atom that is added, bare or in a complex, may bond to spectators, and not if one of its ligands is their like. Any other bond to one counts as another species, and so as another step. Whether such a layer would form, or last at a process's temperature, isn't tested here.", "the_layer_alone_in_rev-vdW-DF2": {"copies_by_their_bonds": {"C to 1 Ir": 4}}, "known_errors": ["Against 9 binding energies of H, O and small molecules on Ru, Rh and Ir, derived from measurements, the mean absolute error was 0.33 eV (29% of the mean size) in rev-vdW-DF2, 0.49 (43%) in r²SCAN+rVV10, 0.33 (29%) in optB88-vdW and 0.29 (25%) in RPBE. In rev-vdW-DF2, all of them were too strong. RPBE's error is mostly that of NH₃ and two alkanes, which it binds too weakly or not at all. In rev-vdW-DF2, 7 differences between them of over 0.2 eV (0.61 on average) were 25% off, and 100% had the right sign. So rev-vdW-DF2 missed our pass mark (0.2 eV and 25%, with differences under 50% off and 85% right in sign). Trends between faces are barely tested. No measured case had a halogen, a precursor or a large ligand, or was on Mo or a compound.", "No measured case had B, Si, P, a bare cluster or a C–C scission, and the error in an energy of formation grows with each atom.", "That check is of clean faces. Among spectators only two values were checked, water's binding among O on Ru and CO's barrier to burning among O on Rh (with 0.44 of a layer, against the measured 0.5), and the mean absolute error was 0.18 eV (20% of the mean size) in rev-vdW-DF2, 0.33 (37%) in r²SCAN+rVV10, 0.18 (21%) in optB88-vdW and 0.27 (30%) in RPBE. These are too few for a pass.", "A lower arrangement may exist. A fragment that is no step's reactant has seldom had such a start.", "Of 161 random states and tops on covered faces, a search twice as long from another seed found one lower by over 0.1 eV for 29 (18%), by 1.12 eV at most, and only a higher one for 25. It found one for 1 of the 2 that had none.", "In 14 random cases with no spin in the narrower cells, VASP's r²SCAN+rVV10 gave the saddles' heights over their two ends within 0.008 eV of this program's on average (1.0% of their mean size), and 0.04 eV at worst."], "search": "The learned potential PET-MAD relaxed 72 starts, and then 32 changes to the lowest. Some were set aside, as it bonded to a spectator (1 start). Another learned potential relaxed the lowest again. DFT relaxed 5 of the proposed structures.", "reaction": "2 CH4(g) + H2O(g) → CCO* + 5 H2(g)", "its_energy_eV": {"covered": {"rev-vdW-DF2": 2.89, "r²SCAN+rVV10": 3.2, "optB88-vdW": 2.87, "RPBE": 3.7, "range": "0.83 eV, 26% of their mean size (0.33 eV without RPBE)", "signs": "agree"}, "clean": {"rev-vdW-DF2": 2.71, "r²SCAN+rVV10": 3.04, "optB88-vdW": 2.69, "RPBE": 3.36}}, "rise_from_the_clean_face_eV": {"rev-vdW-DF2": 0.17, "r²SCAN+rVV10": 0.17, "optB88-vdW": 0.17, "RPBE": 0.34, "range": "0.17 eV, 80% of their mean size (0.00 eV without RPBE)", "signs": "agree"}, "in_rev-vdW-DF2": {"bonded": "C to 3 Ir", "bonded_on_the_clean_face": "C to 3 Ir", "bonds_to_the_slab_Å": {"C1–Ir(s)": [2.06, 2.06, 2.06]}, "own_bonds_Å": {"C1–C2": 1.34, "C2–O3": 1.16}, "bader_charge_e": -0.3, "bader_charges_e": {"C1": -0.22, "C2": 0.93, "O3": -1.01}, "work_function_eV": {"the_layer_alone": 5.99, "with_it": 5.93}, "wavenumbers_cm-1": "64 66 310 382 384 556 560 1194 2081", "to_the_nearest_spectators_Å": ["C2–C(l) 3.33", "C2–C(l) 3.34", "C2–C(l) 3.35"], "structure_Å": "C1 0.00 0.00 1.08; C2 -0.01 0.00 2.42; O3 -0.02 0.00 3.58; Ir(s) 1.40 -0.81 -0.19; Ir(s) -0.01 1.62 -0.19; Ir(s) -1.40 -0.80 -0.19; C(l) -2.85 1.64 1.84; C(l) 0.01 -3.29 1.84; C(l) 2.85 1.64 1.84"}, "run_times": ["a search for a fragment's layers with the learned potential PET-MAD (136 atoms): 3,047 s on 16 vCPUs (AMD EPYC).", "anneals by molecular dynamics, and relaxations with a learned potential, and not DFT (104 atoms): 102 s on one shared H100.", "relaxations with a learned potential, and not DFT, 2 runs (104 to 107 atoms): 1 s each on one shared H100.", "rev-vdW-DF2 relaxation of a slab in our DFT code, 9 runs (104 to 107 atoms): 62 to 224 s each on 16 vCPUs (AMD EPYC, Intel Xeon).", "rev-vdW-DF2 single point on a slab in our DFT code, with a search for lower electronic states, 3 runs (104 to 107 atoms): 61 to 556 s each on 16 vCPUs (AMD EPYC, Intel Xeon).", "a search for a fragment's poses with the learned potential PET-MAD (99 atoms): 222 s on 16 vCPUs (AMD EPYC).", "a search for a fragment's poses among spectators with the learned potential PET-MAD (107 atoms): 379 s on 16 vCPUs (Intel Xeon).", "r²SCAN+rVV10 single point on a slab in our DFT code, with a search for lower electronic states, 2 runs (104 to 107 atoms): 226 to 298 s each on 16 vCPUs (AMD EPYC).", "optB88-vdW single point on a slab in our DFT code, with a search for lower electronic states, 2 runs (104 to 107 atoms): 69 to 351 s each on 16 vCPUs (AMD EPYC, Intel Xeon).", "RPBE single point on a slab in our DFT code, with a search for lower electronic states, 2 runs (104 to 107 atoms): 55 to 74 s each on 16 vCPUs (AMD EPYC).", "rev-vdW-DF2 force constants of an adsorbate by finite differences in our DFT code (107 atoms): 954 s on 16 vCPUs (Intel Xeon)."]}